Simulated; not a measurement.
{"reaction": "GeCl4(NCMe) → GeCl4 + MeCN", "what": "Loss of NCMe from (acetonitrile)tetrachlorogermanium as a neutral molecule, in the gas", "ligands": {"NCMe": "acetonitrile"}, "about": "Each species is calculated as one uncharged molecule in vacuum, in its lowest form found, whatever its form in a real solid, liquid or vapour. Molecules are chosen to fill series, and some have never been made.", "series": ["Loss of NCMe from MCl4(NCMe) as a neutral molecule, in the gas", "Loss of L from GeCl4L as a neutral molecule, in the gas"], "method": {"program": "The DFT code, in Gaussian basis sets, with all electrons and scalar relativity (X2C).", "structures": "Shapes, conformers and spins were searched with the learned potential OrbMol-v2. The lowest few of each spin were then relaxed in PBE0-D3(BJ), which also gave the harmonic vibrations. That used x2c-TZVPPall on C and H, and the energies' basis on other atoms.", "energies": "Single points on those structures, each with a search for lower electronic states, in x2c-TZVPPall (quadruple zeta from K on) with added diffuse functions, and with no counterpoise correction. Open shells are unrestricted, and so is a singlet where that lowers it. Each species has the spin that is lowest in ωB97M-V, which is the main method. ωB97M(2) is a double hybrid.", "CCSD(T)": "On restricted Hartree–Fock orbitals, in x2c-TZVPPall, plus MP2's change on going to x2c-QZVPPall with added diffuse functions. Hf to Hg instead have cc-pwCVTZ-PP and cc-pwCVQZ-PP, with core potentials. The valence is correlated, with any shells just under it, and the rest is frozen. It isn't extrapolated to a complete basis.", "thermal_terms": "An ideal gas at 1 bar, of rigid rotors with PBE0-D3(BJ)'s unscaled harmonic vibrations. The entropy of modes under about 100 cm⁻¹ is damped by Grimme's formula. Only one conformer counts, so entropies and free energies of floppy molecules are rough. All the methods share these terms, and the spin–orbit shift.", "charges_and_bond_orders": "Intrinsic charges and spin populations come from the DFT code's own form of intrinsic atomic orbitals, and bond orders are Wiberg–Mayer indices in similar orbitals.", "spin_orbit_coupling": "Only degenerate radicals' first-order lowering is counted, from their PBE0 orbitals, or for a free atom from the DFT code's built-in PBE atom."}, "check_against_measurements": "This reaction counts as unchecked, as the check had too few cases like it. On 25 measured binding enthalpies of neutral ligands (mostly CO on transition metals, and amines and ethers on group 13), ωB97M-V is off by a mean of 13 kJ/mol (12%), and misses the marks that were set beforehand.", "check_of_the_search": "Of 139 random reactions that were searched again, with 2.5 times the effort and other random starts, 0 of 263 species and 2 of 32 saddles came out over 4 kJ/mol lower. The largest fall in a barrier was 41 kJ/mol (13%). The reaction enthalpies moved by a mean of 0.1 kJ/mol (0.04%). That leaves out 1 whose repeat hadn't ended.", "products_less_reactants": {"enthalpy_at_298_K_kJ_per_mol": {"ωB97M-V": 8.1, "PBE0-D3(BJ)": 8.1, "r²SCAN-D4": 7.1, "ωB97M(2)": 7.1, "CCSD(T)": 7.5}, "agreement": "The 5 values agree on its sign. They span 1 kJ/mol, or 13% of ωB97M-V's.", "its_parts_kJ_per_mol": {"ωB97M-V electronic energy": 13.1, "spin–orbit shift": 0.0, "PBE0-D3(BJ) zero-point energy": -1.6, "heating to 298 K": -3.4}, "PBE0-D3(BJ)_entropy_at_298_K_J_per_mol_K": 108, "ωB97M-V_Gibbs_energy_at_1_bar_kJ_per_mol": {"298 K": -24, "500 K": -51, "700 K": -78}, "D3(BJ)_dispersion's_part_of_PBE0's_value_kJ_per_mol": 10.9}, "the_broken_bond_in_PBE0-D3(BJ)": {"ligand": "NCMe", "binds": "not bonded to the centre", "distances_Å": {"Ge–N": 3.869}, "bond_order": 0.0, "ligand's_intrinsic_charge_e": 0.0, "ligand's_Bader_charge_e": 0.0, "electronic_energy_to_part_the_unrelaxed_fragments_kJ_per_mol": 14, "their_relaxation_afterwards_kJ_per_mol": {"the rest": 0, "the ligand": 0}}, "ceilings_on_the_rate": {"method": "A rough ceiling, as no path was searched: the equilibrium constant, times the rate at which the two products would rejoin if every collision of hard spheres 5 Å across did so, and at most kT/h. A barrier to rejoining, a change of spin or the need to line up makes the real rate lower, perhaps by powers of ten. It's the forward rate alone, in the high-pressure limit, so a small molecule at a reactor's pressure can be far slower, and a surface far faster. The rates aren't checked against measurements, and an error of 10 kJ/mol changes one 8-fold at 300 °C. The methods share their entropies, whose error can be tenfold too, and isn't in the spread.", "200 °C": "In every method it's at the cap that kT/h sets, 10^13.0 per s, so the energies don't limit it.", "300 °C": "In every method it's at the cap that kT/h sets, 10^13.1 per s, so the energies don't limit it.", "400 °C": "In every method it's at the cap that kT/h sets, 10^13.1 per s, so the energies don't limit it."}, "species": [{"species": "GeCl4(NCMe)", "name": "(acetonitrile)tetrachlorogermanium", "formula": "C2H3Cl4GeN", "spin": "singlet", "starts_relaxed": {"by the learned potential": 48, "by DFT, until clearly higher": 5}, "in_PBE0-D3(BJ)": {"bonds_to_the_centre": [{"ligand": "Cl", "count": 3, "distances_Å": {"Ge–Cl": 2.116}, "bond_order": 0.9, "relaxed_force_constant_N_per_m": 270, "ligand's_intrinsic_charge_e": -0.26}, {"ligand": "Cl", "count": 1, "distances_Å": {"Ge–Cl": 2.101}, "bond_order": 0.92, "relaxed_force_constant_N_per_m": 286, "ligand's_intrinsic_charge_e": -0.23}, {"ligand": "NCMe", "count": 1, "binds": "not bonded to the centre", "distances_Å": {"Ge–N": 3.869}, "bond_order": 0.0, "ligand's_intrinsic_charge_e": 0.0}], "angles_degrees": {"Cl–Ge–Cl": [108, 109, 110, 111]}, "centre's_charge_e": {"intrinsic": 1.03, "Bader": 1.99}, "dipole_moment_D": 3.46, "highest_filled_level_eV": -9.45, "orbital_gap_eV": 7.0, "zero_point_energy_kJ_per_mol": 135.8, "entropy_at_298_K_J_per_mol_K": 483, "strongest_harmonic_infrared_bands_[cm⁻¹,km/mol]": [[168, 22], [450, 167], [465, 73], [1464, 21], [2389, 12]], "atoms_Å": "Ge 0.000 0.000 0.000; Cl 1.632 1.325 -0.240; Cl -1.740 0.933 -0.765; Cl -0.264 -0.366 2.070; Cl 0.393 -1.793 -1.024; C -3.996 -0.827 1.905; C -3.394 -1.784 1.001; N -2.908 -2.536 0.281; H -3.634 0.175 1.674; H -3.731 -1.068 2.935; H -5.082 -0.846 1.804"}}, {"species": "GeCl4", "name": "germanium tetrachloride", "formula": "Cl4Ge", "spin": "singlet", "starts_relaxed": {"by the learned potential": 16, "by DFT, until clearly higher": 3}, "in_PBE0-D3(BJ)": {"bonds_to_the_centre": [{"ligand": "Cl", "count": 4, "distances_Å": {"Ge–Cl": 2.113}, "bond_order": 0.9, "relaxed_force_constant_N_per_m": 276, "ligand's_intrinsic_charge_e": -0.26}], "angles_degrees": {"Cl–Ge–Cl": [109, 110]}, "centre's_charge_e": {"intrinsic": 1.03, "Bader": 1.99}, "dipole_moment_D": 0.0, "highest_filled_level_eV": -9.67, "orbital_gap_eV": 7.15, "zero_point_energy_kJ_per_mol": 15.0, "entropy_at_298_K_J_per_mol_K": 348, "strongest_harmonic_infrared_bands_[cm⁻¹,km/mol]": [[167, 23], [456, 248]], "atoms_Å": "Ge 0.000 0.000 0.000; Cl -0.201 1.581 -1.387; Cl -1.105 0.449 1.744; Cl 2.038 -0.244 0.501; Cl -0.732 -1.786 -0.858"}}, {"species": "MeCN", "name": "acetonitrile", "formula": "C2H3N", "smiles": "CC#N", "spin": "singlet"}], "notes_on_the_results": {"remarks": ["In the lowest form found, NCMe is only loosely held, over 1.3 times the sum of the covalent radii from the centre."]}, "run_times": ["search over shapes, conformers and spins, with the learned potential OrbMol-v2, 3 runs (5 to 11 atoms): 12 to 90 s each on 4 vCPUs (AMD EPYC).", "PBE0-D3(BJ) relaxations and vibrations, in the DFT code (11 atoms): 470 s on 8 vCPUs (AMD EPYC).", "single points in four functionals, with PBE0's charges and bond orders, in the DFT code (11 atoms): 91 s on 8 vCPUs (AMD EPYC).", "PBE0-D3(BJ) relaxations and vibrations, in the DFT code, 2 runs (5 to 6 atoms): 22 to 120 s each on 4 vCPUs (AMD EPYC).", "single points in four functionals, with PBE0's charges and bond orders, in the DFT code, 2 runs (5 to 6 atoms): 14 to 26 s each on 4 vCPUs (AMD EPYC).", "CCSD(T) in a triple-zeta basis, and MP2 in a quadruple-zeta one, in the DFT code (11 atoms): 195 s on 16 vCPUs (AMD EPYC).", "CCSD(T) in a triple-zeta basis, and MP2 in a quadruple-zeta one, in the DFT code (5 atoms): 21 s on 8 vCPUs (AMD EPYC).", "CCSD(T) in a triple-zeta basis, and MP2 in a quadruple-zeta one, in the DFT code (6 atoms): 6 s on 4 vCPUs (AMD EPYC).", "PBE0-D3(BJ) single points of the two unrelaxed fragments, in the DFT code (5 atoms): 10 s on 4 vCPUs (AMD EPYC)."]}